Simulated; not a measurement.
{"formula": "NaTlBe2F6", "space_group": "C2/c", "property": "Bader charges", "method": {"name": "r²SCAN, with Bader's analysis of the density", "program": "our DFT code", "known_error": "In our tests on over 100 crystals, our DFT code's and VASP's mean charges of an element differed by 0.01 e in the median, and by about 0.3 e at most, in perchlorates, where our DFT code's match a calculation with all the electrons."}, "notes": ["A Bader charge is not an oxidation state: in a salt it's usually smaller, and in an alloy it also counts how the atoms share the space.", "Our own script averages the atoms' charges, and gives any maximum of the density on a bond between two like atoms of a non-metal or metalloid to those atoms.", "The values leave out spin–orbit coupling.", "The remaining notes are on the crystal's structure and ground state.", "Without spin–orbit coupling, the gap in r²SCAN of a halide of Tl or Pb is typically about 10% too narrow.", "With spin–orbit coupling a gap in r²SCAN is usually too narrow, so it needn't be nearer the real one than the gap without."], "values": {"mean_charges_e": {"Na": 0.91, "Tl": 0.9, "Be": 1.79, "F": -0.9}, "mean_basin_volumes_Å3": {"Na": 8.2, "Tl": 26.8, "Be": 1.3, "F": 15.4}}, "structure": {"cell": {"a": 10.044, "b": 10.127, "c": 5.178, "beta": 99.46}, "sites": [["Na", "4e", 0, 0.1053, 0.25], ["Tl", "4e", 0, 0.6942, 0.25], ["Be", "8f", 0.2213, 0.419, 0.2981], ["F", "8f", 0.1256, 0.0744, 0.6524], ["F", "8f", 0.154, 0.2854, 0.2551], ["F", "8f", 0.1694, 0.4928, 0.5388]], "relaxed_in": "r²SCAN", "starting_structure": "a calculated one from the Alexandria database"}, "ground_state": {"method": "r²SCAN", "program": "our DFT code", "energy_above_hull_meV_per_atom": 17, "magnetic_order": "none"}, "run_times": {"this_property": ["Our DFT code, r²SCAN single point with Bader charges (20 atoms, 144 k-points): 14 s on 16 vCPUs (Intel Xeon)."]}}